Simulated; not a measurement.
{"formula": "K2CaMgP2", "space_group": "Ibam", "property": "spin–orbit splittings at the band edges", "method": {"name": "r²SCAN with spin–orbit coupling", "program": "dft", "known_error": "In our tests on 11 semiconductors with no atom heavier than tellurium, r²SCAN's split-off energies were typically 5% under the measured ones (in Carrier and Wei, arXiv:cond-mat/0403409), while its gaps are usually too narrow, and its spin splittings have had only one test against measurement (Sakano et al., arXiv:1205.3005)."}, "notes": ["The bands, and so the gap, were made self-consistent with spin–orbit coupling, with no atom moved.", "The crystal has an inversion, which with time reversal keeps every level twofold, so no band's spins are split.", "Coordinates of k are in the reciprocal axes of the conventional cell.", "The remaining notes are on the crystal's structure and ground state.", "The gap in r²SCAN+rVV10 is typically 20 to 30% too narrow, by our tests."], "structure": {"cell": {"a": 6.738, "b": 14.777, "c": 6.671}, "sites": [["K", "8j", 0.2221, 0.3149, 0], ["Ca", "4a", 0, 0, 0.25], ["Mg", "4b", 0.5, 0, 0.25], ["P", "8j", 0.2291, 0.5931, 0]], "relaxed_in": "r²SCAN+rVV10", "starting_structure": "a calculated one from the Alexandria database"}, "values": {"r²SCAN_gap_without_the_coupling_eV": 2.14, "r²SCAN_gap_with_the_coupling_eV": 2.14, "valence_top_at": "near k = (0.44, 0.02, 0)", "conduction_bottom_at": "Γ", "valence_spin_splitting_meV": 0, "valence_spin_splitting_coefficient_α_eV_Å": 0, "conduction_spin_splitting_meV": 0, "conduction_spin_splitting_coefficient_α_eV_Å": 0}, "ground_state": {"method": "r²SCAN+rVV10", "program": "dft", "energy_above_hull_meV_per_atom": 14, "magnetic_order": "none"}, "notes_on_the_results": {"notes": ["Without the coupling, neither edge is a threefold level that lies clear of the other bands, so no split-off energy is given."]}, "run_times": {"this_property": ["r²SCAN single point, 2 runs (12 atoms): 9 s (32 k-points) and 22 s (128 k-points) on 4 vCPUs (Intel Xeon).", "r²SCAN single point with band energies, 3 runs (12 atoms, 32 k-points): from 11 s (bands at 11 k-points) to 15 s (bands at 45 k-points) on 4 vCPUs (Intel Xeon), summing to 38 s.", "r²SCAN+SOC single point with band energies (12 atoms, 32 k-points, with a search for the band edges over many further k-points): 14 s on 16 vCPUs (AMD EPYC).", "Together these used 8.3 vCPU-minutes."]}}